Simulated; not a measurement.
{"formula": "WMo", "space_group": "Pm-3m", "property": "electron–phonon coupling and superconductivity", "method": {"name": "Harmonic phonons and their coupling to the electrons by linear response in PBEsol, with spin–orbit coupling, and then the isotropic Eliashberg equations, with an assumed μ* of 0.13, the conventional value (arXiv:cond-mat/9604124), which we take at the phonons' root mean square energy", "program": "dft", "known_error": "In our tests on 11 heavy superconductors it gave 0.4 to 3.4 times the measured transition temperatures, and typically 0.8 times."}, "notes": ["The mesh of phonons stands for a supercell 13 Å wide. The electrons' smearing of 0.4 eV, with which the phonons were calculated, can hide a weak charge-density wave. For the sums over the Fermi surface, the phonons and their coupling were interpolated onto a much denser mesh.", "The anisotropic transition temperature is from equations that let the gap vary over the Fermi surface, and follow the density of states away from the Fermi level.", "A transition temperature of zero means that none was found down to 0.1 K.", "It's in PBEsol since we don't run r²SCAN's linear response with spin–orbit coupling."], "caution": "Some of these results are doubtful; see the notes after them.", "values": {"electron_phonon_coupling_lambda": 0.34, "lambda_by_the_element_that_moves": {"W": 0.16, "Mo": 0.18}, "three_lowest_branches_share_of_lambda_percent": 42, "most_strongly_coupled_share_of_the_zone_that_gives_half_of_lambda_percent": 33, "superconducting_temperature_K": 0.0, "superconducting_temperature_at_other_mu_star_K": {"0.10": 0.33, "0.16": 0}, "superconducting_temperature_anisotropic_K": 0.14, "sommerfeld_coefficient_with_phonon_enhancement_mJ_per_K2_per_mol_of_formula_units": 3.3, "states_of_both_spins_at_fermi_level_per_eV_per_atom": 0.53, "plasma_energy_eV": 7.2, "root_mean_square_fermi_speed_1e6_m_per_s": 0.77, "coupling_weighted_logarithmic_mean_phonon_energy_meV": 21, "coupling_weighted_root_mean_square_phonon_energy_meV": 23, "lambda_times_mean_square_phonon_energy_meV2": 180, "phonon_energy_below_which_half_of_lambda_lies_meV": 23, "highest_phonon_energy_meV": 33}, "structure": {"cell": {"a": 3.159}, "sites": [["W", "1a", 0, 0, 0], ["Mo", "1b", 0.5, 0.5, 0.5]], "relaxed_in": "r²SCAN", "starting_structure": "a calculated one from the Open Quantum Materials Database"}, "ground_state": {"method": "r²SCAN", "program": "dft", "energy_above_hull_meV_per_atom": 0, "magnetic_order": "none"}, "notes_on_the_results": {"notes": ["The values aren't for the structure given, but for the one to which it relaxes again in PBEsol without spin–orbit coupling, where its volume is 1.6% smaller.", "With an eighth of the points on the mesh for the Fermi surface, λ comes out 1% higher. The full mesh's density of states is within 3% of the converged one. The phonons' own mesh wasn't refined. At q = (0.5, 0, 0) and q = (0.5, 0.5, 0) in the reciprocal axes of the cell that is given, where a distortion would double the primitive cell, the phonons are merely interpolated, so an instability there could be missed."]}, "run_times": {"this_property": ["PBEsol single point (2 atoms, 7×7×7 k-mesh): 4 s on 4 vCPUs (AMD EPYC).", "PBEsol relaxation, 2 runs (2 atoms): 10 s (2,916 k-points, 5 steps) and 10 s (6,912 k-points, 4 steps) on 4 vCPUs (AMD EPYC).", "PBEsol+SOC DFPT electron–phonon coupling with its ground state, Boltzmann resistivity and Eliashberg equations (2 atoms, 1,458 k-points, 54-point q-mesh, 21,296-point fine k- and q-mesh): 4.3 min on 60 vCPUs (AMD EPYC).", "Together these used 4.3 vCPU-hours."]}}